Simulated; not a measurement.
{"step": "CH3CH(CH3)NCHCH3* → CH3CH(CH3)NCCH3* + H*", "face": "CoSi₂(111)", "about": "Part of a network of reactions for the thermal atomic layer deposition of CoSi2 on itself. The slab was cut from the crystal at rev-vdW-DF2's lattice (a = 5.349 Å), and is 10.7 Å thick, with its lowest 50% of atoms held and Si outermost. In rev-vdW-DF2 it had the lowest surface energy of 18 endings of 9 low-index faces that aren't polar, each in its smallest cell, at chemical potentials midway between those of the film's equilibria with its two neighbouring solids. In rev-vdW-DF2's tests of this slab with Cl, CO and an adatom, a finer k-mesh than the energies' moved an energy of adsorption by up to 0.02 eV (1.6%), a wider cell (where the site was the same) by 0.01 eV (1.2%), and more held layers by 0.09 eV (7.5%), where the percentages are of those energies' mean size.", "method": "Plane-wave PAW DFT in our DFT code. rev-vdW-DF2 made the structures and vibrations, from starts that learned potentials proposed, and r²SCAN+rVV10, optB88-vdW and RPBE are single points on those structures. optB88-vdW is close kin to rev-vdW-DF2, so their agreement shows little, and RPBE has no dispersion, so it binds large fragments too weakly. A star marks what is adsorbed. Each fragment is alone in its cell on a clean face, where a film that grows is crowded and rough. Energies are electronic, with no zero-point energy unless they say so. The slab is Co36Si72, with its lowest 54 atoms held, in a cell of 1.12 nm² by 27.5 Å, with a dipole correction. Its k-mesh is 2×2 shifted for structures and 3×3 shifted for energies, which are extrapolated from a Gaussian smearing of 0.2 eV. Each energy had a search for lower electronic states. rev-vdW-DF2's also tested for a magnet, and the other methods have spin only where it found one. Wavenumbers are with the slab held still, so by the reduced mass the stretch of a bond to one of its atoms is too low, by up to about half where that atom is much the lighter. Reactants and products are each at their lowest found, and apart, from runs that aren't among those timed here. Free molecules and solids were relaxed in rev-vdW-DF2 too, in cells and meshes of their own, and each method has one cutoff for them and the slab. Atoms count as bonded within 1.22 times the sum of their covalent radii plus 0.1 Å, and hollows of different stacking aren't told apart.", "search": "The learned potential PET-MAD began 18 scans and 40 guesses with the bonds half made, and refined the lowest, which it also tried at 24 other places. Another learned potential climbed from 32 copies of the lowest tops. DFT tried 4 of the lowest paths, and a lower one may exist. Moves between sites and conformers are taken to be faster than the step. One calculator jumped between all these structures, which is the likely cause of any warning on its trajectory's energy.", "known_errors": ["Against 15 barriers of small molecules on Ru, Rh, Ir and NiAl, derived from measurements (three are those of functionals that match molecular beams, one of them RPBE), the mean absolute error was 0.41 eV (46% of the mean size) in rev-vdW-DF2, 0.50 (55%) in r²SCAN+rVV10, 0.35 (39%) in optB88-vdW and 0.16 (18%) in RPBE. On average rev-vdW-DF2 put the 7 from the gas 0.56 eV (77%) too low, the 5 splittings on the surface 0.29 eV (31%) too low and the 3 recombinations 0.28 eV (22%) too high. In rev-vdW-DF2, 29 differences between them of over 0.2 eV (0.87 on average) were 58% off, and 86% had the right sign. So rev-vdW-DF2 missed our pass mark (0.2 eV and 25%, with differences under 50% off and 85% right in sign). RPBE met it. Trends between faces are barely tested. No measured case had a halogen, a precursor or a large ligand, or was on Mo or a silicide.", "A random 162 steps were searched again on PET-MAD alone, about three times as hard and from another seed. In rev-vdW-DF2 its top was over 0.1 eV lower (about 14% of a typical barrier) in 24, and that much higher in 11. Only 10 of the lower ones were converged saddles that lead to the products, and those were at most 0.5 eV lower.", "As a test of the program alone, VASP made r²SCAN+rVV10 single points on the same structures for 1099 steps of smaller fragments without spin. Its barriers differed from our DFT code's by a mean 0.004 eV (0.6% of their mean size), and by at most 0.03."], "outcome": "The top is a saddle that was converged on DFT's forces, with a negative curvature along its mode. DFT relaxations from its two sides gave the structures before and after it. Those could stop at 0.05 eV/Å, so either may be a shelf and no true minimum.", "top_above_the_reactants_eV": {"rev-vdW-DF2": 0.53, "r²SCAN+rVV10": 0.43, "optB88-vdW": 0.61, "RPBE": 0.38, "range": "0.23 eV, 47% of their mean size (0.18 eV without RPBE)"}, "top_above_the_free_molecule_eV": {"rev-vdW-DF2": -0.73, "r²SCAN+rVV10": -1.07, "optB88-vdW": -0.67, "RPBE": 0.56, "range": "1.63 eV, 215% of their mean size (0.40 eV without RPBE)", "signs": "differ, but only by RPBE's"}, "reaction_energy_eV": {"rev-vdW-DF2": -0.4, "r²SCAN+rVV10": -0.58, "optB88-vdW": -0.34, "RPBE": -0.55, "range": "0.24 eV, 51% of their mean size (0.24 eV without RPBE)", "signs": "agree"}, "rates": {"about": "By transition-state theory, at kT/h over the highest in free energy of the top and the two sides, with no tunnelling, diffusion or count of equivalent paths. Where two fragments meet, a constant is per site, and is to be multiplied by both coverages. The adsorbate's atoms vibrate harmonically on a rigid slab, with imaginary modes and those under 50 cm⁻¹ raised to that, which understates the entropy of what is loosely bound.", "°C": [200, 300, 400], "forward": {"rev-vdW-DF2_zero_point_change_to_the_top_eV": -0.15, "rev-vdW-DF2_prefactor_over_the_top_at_300_°C_per_s": "2.0e+13", "log10_rate_constant_per_s": {"rev-vdW-DF2": [9.2, 10.0, 10.5], "r²SCAN+rVV10": [10.2, 10.8, 11.2], "optB88-vdW": [8.3, 9.3, 9.9], "RPBE": [10.7, 11.2, 11.6], "range": [2.4, 1.9, 1.7], "range_without_RPBE": [1.9, 1.5, 1.3]}}, "backward": {"rev-vdW-DF2_zero_point_change_to_the_top_eV": -0.02, "rev-vdW-DF2_prefactor_over_the_top_at_300_°C_per_s": "4.6e+12", "log10_rate_constant_per_s": {"rev-vdW-DF2": [3.0, 4.7, 5.9], "r²SCAN+rVV10": [2.1, 4.0, 5.3], "optB88-vdW": [2.8, 4.6, 5.8], "RPBE": [2.9, 4.7, 5.9], "range": [0.9, 0.7, 0.6], "range_without_RPBE": [0.9, 0.7, 0.6]}}, "from_the_gas": {"about": "Of an ideal gas that is trapped at every collision, and then either leaves or takes this step, on 15 sites a nm².", "collisions_per_site_and_s_at_10_Pa": [8800.0, 8000.0, 7300.0], "log10_chance_per_collision": {"rev-vdW-DF2": [0.0, 0.0, -0.2], "r²SCAN+rVV10": [0.0, 0.0, 0.0], "optB88-vdW": [0.0, -0.1, -0.4], "RPBE": [-11.2, -10.2, -9.5], "range": [11.2, 10.2, 9.5], "range_without_RPBE": [0.0, 0.1, 0.4]}}}, "in_rev-vdW-DF2": {"apart": {"CH3CH(CH3)NCHCH3*": "C to 1 Si; N to 1 Co and 1 Si", "CH3CH(CH3)NCCH3*": "C to 1 Co; N to 1 Si", "H*": "H to 1 Co and 1 Si"}, "along_the_path": {"before": {"eV_against_the_top_on_the_structures_mesh": -0.01, "parting_C5–H6_Å": 1.24, "bonded": "C to 1 Co; H to 1 Co; N to 1 Si"}, "top": {"eV_against_the_top_on_the_structures_mesh": 0.0, "parting_C5–H6_Å": 1.41, "bonded": "C to 1 Co; H to 1 Co and 1 Si; N to 1 Si"}, "after": {"eV_against_the_top_on_the_structures_mesh": -0.05, "parting_C5–H6_Å": 1.85, "bonded": "C to 1 Co and 1 Si; H to 1 Co and 1 Si; N to 1 Si"}}, "at_the_top": {"bonds_to_the_slab_Å": {"C5–Co(s)": [2.0], "H6–Co(s)": [1.59], "H6–Si(s)": [1.86], "N7–Si(s)": [1.84]}, "own_bonds_Å": {"C1–C5": 1.51, "C5–N7": 1.33, "N7–C8": 1.48, "C8–C10": 1.53, "C8–C14": 1.52}, "bader_charge_e": -0.65, "bader_charges_e": {"C1": 0.01, "C5": 0.34, "N7": -1.39, "C8": 0.34, "C10": 0.02, "C14": 0.02}, "work_function_eV": {"clean": 5.15, "with_it": 3.96}, "d_band_centre_of_the_bonded_atoms_when_clean_eV": -1.26, "largest_move_of_a_slab_atom_Å": 0.31, "wavenumbers_cm-1": "318i 66 84 102 123 171 176 202 228 258 278 329 395 400 493 560 644 768 845 892 906 932 976 994 1059 1107 1136 1161 1293 1318 1342 1351 1369 1378 1416 1421 1425 1431 1442 1450 1554 2917 2929 2937 2941 2985 3002 3015 3015 3023 3025", "structure_Å": "C1 0.00 0.00 2.72; H2 0.62 0.80 3.15; H3 -0.20 -0.73 3.53; H4 -0.95 0.43 2.39; C5 0.70 -0.67 1.57; H6 -0.34 -1.40 0.97; N7 1.82 -1.37 1.75; C8 2.54 -1.51 3.04; H9 1.76 -1.51 3.83; C10 3.49 -0.34 3.28; H11 4.30 -0.36 2.54; H12 2.97 0.63 3.20; H13 3.93 -0.41 4.29; C14 3.27 -2.85 3.07; H15 4.04 -2.89 2.29; H16 3.77 -2.97 4.04; H17 2.57 -3.69 2.92; Co(s) 0.21 -0.75 -0.37; Si(s) -1.84 -1.93 0.00; Si(s) 2.25 -1.89 0.05"}}, "notes": ["In RPBE the reactant lies above the free molecule at this structure, so that method's rates here mean little.", "No barrier was sought between the gas and its adsorbed state."], "run_times": ["a search for a fragment's poses with the learned potential PET-MAD (125 atoms): 953 s on 16 vCPUs (AMD EPYC).", "a search for a step's saddles with the learned potential PET-MAD (125 atoms): 1,252 s on 16 vCPUs (AMD EPYC).", "rev-vdW-DF2 search for a saddle and its ends in our DFT code, with the learned potential PET-MAD choosing the steps, 2 runs (125 atoms): 354 to 1,754 s each on 16 vCPUs (Intel Xeon).", "rev-vdW-DF2 relaxation of a slab in our DFT code (108 atoms): 32 s on 16 vCPUs (AMD EPYC).", "rev-vdW-DF2 single point on a slab in our DFT code, with a search for lower electronic states, 3 runs (108 to 125 atoms): 19 to 867 s each on 16 vCPUs (AMD EPYC, Intel Xeon).", "r²SCAN+rVV10 single point on a slab in our DFT code, with a search for lower electronic states, 2 runs (108 to 125 atoms): 115 to 441 s each on 16 vCPUs (AMD EPYC, Intel Xeon).", "optB88-vdW single point on a slab in our DFT code, with a search for lower electronic states, 2 runs (108 to 125 atoms): 45 to 82 s each on 16 vCPUs (AMD EPYC).", "RPBE single point on a slab in our DFT code, with a search for lower electronic states, 2 runs (108 to 125 atoms): 34 to 87 s each on 16 vCPUs (AMD EPYC, Intel Xeon).", "searches for saddles and their ends with a learned potential, and not DFT (125 atoms): 20 s on one shared H100.", "rev-vdW-DF2 force constants of an adsorbate by finite differences in our DFT code, 3 runs (125 atoms): 581 to 1,490 s each on 16 vCPUs (AMD EPYC, Intel Xeon)."]}